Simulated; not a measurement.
{"formula": "Pa2Ni3ZnGe4", "space_group": "P-4m2", "property": "core-level shift in X-ray photoemission", "of": {"line": "Pa 4f", "reference": "protactinium, in space group 139"}, "method": {"name": "r²SCAN without spin–orbit coupling, with a core electron lifted to the Fermi level on one atom in a supercell of 40 atoms, and the valence electrons relaxed (ΔSCF). Our own script subtracts the reference crystal's result", "program": "VASP 6.6.1", "known_error": "We have set no line of Pa against a measurement, and it may miss by more than other elements' did. In our tests on 43 lines of metals it missed the measured shifts by 0.3 eV on average, and Pd's and Pt's in intermetallics were about 0.6 too high."}, "notes": ["The f states of Pa are treated as ordinary bands, without spin–orbit coupling or a correction for their correlation. If they lie at the Fermi level, both the hole's screening and the energy, which is counted from there, are less sure than usual.", "A positive shift is a higher binding energy than the reference's. The initial-state part is from the level's depth in the ground state, and the screening part is positive where the hole is screened less well than in the reference. Satellites, vibrations and surfaces are left out.", "The level's depth is from the crystal's own cell, and the screening part from two runs of the supercell with the same settings, with the hole and without. There the hole's atom is a species of its own, and the others may have softer PAW files.", "The reference was calculated at its structure as relaxed in r²SCAN.", "The remaining notes are on the crystal's structure and ground state.", "Few compounds of Pa have been made, so a missing competing phase is likelier than usual.", "DFT can miss strong correlation in the 5f bands of protactinium, so the real states at the Fermi level may be quite different."], "structure": {"cell": {"a": 4.126, "c": 9.498}, "sites": [["Pa", "2g", 0, 0.5, 0.2531], ["Ni", "1a", 0, 0, 0], ["Ni", "2g", 0, 0.5, 0.6192], ["Zn", "1b", 0.5, 0.5, 0], ["Ge", "1c", 0.5, 0.5, 0.5], ["Ge", "1d", 0, 0, 0.5], ["Ge", "2g", 0, 0.5, 0.8605]], "relaxed_in": "r²SCAN", "starting_structure": "a calculated one from the Alexandria database"}, "values": {"binding_energy_shift_eV": 0.49, "initial_state_part_eV": 1.04, "screening_part_eV": -0.55, "counted_from": "the Fermi level", "reference_counted_from": "the Fermi level"}, "ground_state": {"method": "r²SCAN", "program": "our DFT code", "energy_above_hull_meV_per_atom": 16, "magnetic_order": "none"}, "notes_on_the_results": {"notes": ["Only the shift is given, since we have no measured line of the reference to set a scale.", "A real line of Pa is often split, since a hole can change the filling of the f shell or couple to it, and this gives only one energy for it. The shell needn't screen the hole here as it does in the reference, which can itself shift the line by 1 eV or more."]}, "run_times": {"this_property": ["VASP, r²SCAN ground state with its core levels, 2 runs: 26 s (1 atom, 21×21×21 k-mesh) and 6.6 min (10 atoms, 576 k-points) on 16 vCPUs (Intel Xeon).", "VASP, r²SCAN ΔSCF core-level binding energy from a ground state and a core-hole run, 2 runs: 19 min (27 atoms, 32 k-points) and 88 min (40 atoms, 36 k-points) on 16 vCPUs (AMD EPYC).", "Together these used 30 vCPU-hours.", "Its runs, timed or not, include those on its reference."]}}